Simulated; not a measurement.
{"formula": "MgIn2O4", "space_group": "Fd-3m", "property": "electric field gradients and quadrupole couplings", "method": {"name": "r²SCAN", "program": "dft", "known_error": "In our tests on 74 crystals, 83 quadrupole couplings of various elements lay typically 10% from the measured ones, and within 25% four times in five, though small ones can be far off."}, "notes": ["The gradients are for atoms at rest. Vzz is the tensor's principal value of largest size. A coupling is the size of eQVzz/h, for the isotope's tabulated quadrupole moment Q (Stone, IAEA, INDC(NDS)-0833, 2021).", "Spin–orbit coupling is left out, which can move the gradients at and beside In. In our tests it moved some heavy elements' by next to nothing, and Bi's in Bi₂Se₃ by over half.", "The remaining notes are on the crystal's structure and ground state.", "The gap in r²SCAN is typically 20 to 30% too narrow, by our tests."], "caution": "The crystal's structure or ground state is in some doubt; see the notes after the results.", "values": {"sites": {"Mg": {"Vzz_1e21_V_per_m2": 0.0}, "In": {"Vzz_1e21_V_per_m2": -1.55, "asymmetry": 0.0, "Vzz_axis": "along ⟨111⟩", "isotope": "115In", "quadrupole_coupling_size_MHz": 28.9, "highest_NQR_line_MHz": 4.81}, "O": {"Vzz_1e21_V_per_m2": 0.56, "asymmetry": 0.0, "isotope": "17O", "quadrupole_coupling_size_MHz": 0.348, "highest_NQR_line_MHz": 0.104}}}, "structure": {"origin_choice": 2, "cell": {"a": 8.944}, "sites": [["Mg", "8a", 0.125, 0.125, 0.125], ["In", "16d", 0.5, 0.5, 0.5], ["O", "32e", 0.2561, 0.2561, 0.2561]], "relaxed_in": "r²SCAN", "starting_structure": "a calculated one from the Alexandria database"}, "ground_state": {"method": "r²SCAN", "program": "dft", "energy_above_hull_meV_per_atom": 39, "magnetic_order": "none"}, "notes_on_the_results": {"notes": ["Among the atoms of In, Vzz lies along 4 different directions.", "By Löwdin's projections, In's p orbital along the axis of Vzz holds 0.40 electrons, and the two across it 0.41 each on average. These counts move charge from anions to cations, so they compare only between sites with like neighbours, and to about 0.03 electron. In our tests an imbalance of under 0.2 electron followed the gradient poorly.", "The remaining notes are on the crystal's structure and ground state.", "Another structure of this formula, one from the Materials Project in space group Imma, lies 6 meV per atom below the crystal."]}, "run_times": {"this_property": ["r²SCAN single point with electric field gradients (14 atoms, 6×6×6 k-mesh): 7 s on 4 vCPUs (AMD EPYC).", "r²SCAN single point (14 atoms, 6×6×6 k-mesh): 8 s on 4 vCPUs (AMD EPYC).", "Together these used 60 vCPU-seconds."]}}